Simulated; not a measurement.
{"conductor": "TaP (TaAs type)", "space_group": "I4_1md (109)", "shape": "a free-standing (001) film whose faces are the two unlike sides of one cut, with the upper ending in Ta", "atoms_in_the_bare_cut's_repeat": "Ta4P4", "cover_on_the_upper_face": "O", "nominal_thickness_nm_at_r²SCAN's_lattice": 1.14, "series": ["The (001) films of TaP (TaAs type) whose faces are the two unlike sides of one cut, with the upper ending in Ta, with O on the upper face", "Covers on the 1.14 nm (001) film of TaP (TaAs type) whose faces are the two unlike sides of one cut, with the upper ending in Ta"], "about": "The ballistic conductance counts the channels that are open along the current, with the atoms at rest. It's the most that this perfect periodic structure could pass, with ideal contacts, and isn't a resistivity: a real line conducts far less once it's longer than a mean free path, and roughness can scatter its surface's states most.", "method": "Plane-wave PAW DFT in VASP, in r²SCAN, PBEsol, RPBE and PBEsol+SOC, at 450 eV, with the datasets O, P and Ta_pv, about 13 Å of vacuum and no dipole correction. The structure is r²SCAN's, and in PBEsol and RPBE it's scaled evenly to that method's own bulk volume, without being relaxed again. PBEsol+SOC adds spin–orbit coupling to PBEsol's converged potential, without further self-consistency. The self-consistent run, which gives the work function, has a Gaussian smearing of 0.06 eV, and k-points that span 60 Å or more. In its fixed potential we took the bands and their slopes at 714 k-points in r²SCAN, on a mesh that is 2 times as fine near the Fermi level. Our own script then continued each level linearly across its cell of that mesh, found the chemical potential at 300 K, and averaged the number of open channels over the electrons' energies. The bulk's values are calculated likewise, along the same direction, with our tests' finer mesh and shorter step, which may still leave them a few per cent too high. The nominal thickness is that of a layer that holds the conductor's atoms at the bulk's mean volume for an atom. The adsorption energy is over the bare film and half of a molecule of O2, at 0 K and with no zero-point energy, so a negative one binds. 1 fΩ m² is 10⁻¹⁵ Ω m², and one quantum is 77.5 µS.", "structure_found_by": "It's a flat cut through the crystal. It keeps r²SCAN's bulk lattice along its plane, in the shortest repeat. PBEsol relaxed all its atoms, both as cut and from a shaken start with no symmetry. The shaken one ended no lower, to within 5 meV, so r²SCAN then relaxed the other. Longer repeats and other packings weren't searched, so it needn't be the lowest form, and a real film might reconstruct or break up. One O atom in each repeat was then set on the upper face at 6 places in turn, and the whole film was shaken and relaxed in PBEsol. Those ended up to 0.93 eV apart, and r²SCAN relaxed the lowest, in any symmetry that it nearly had and that cost it no energy. Other coverages, other orders and starts beneath the face weren't tried. The cover has one atom in each repeat of the bare film, or 9.0 per nm². It's perfectly ordered, so it changes the bands but scatters nothing. Its atoms lie 3.3 Å apart, in rows that are 3.3 Å apart and run at 0° to [100] and 90° to [010]. r²SCAN's relaxation has 0.1 eV of smearing, and k-points that span 40 Å or more. With those it also tried a start with parallel moments and one with mixed signs. No moment of 0.1 μB stayed that lowers the cell by 3 meV, so the final runs start with no spin. The bare film, with which it's compared, is magnetic.", "tests": "Our sums gave free electrons' exact conductance within 1% in one, two and three dimensions, but they can miscount at a node or a small gap, usually upwards, unless the mesh there is very fine. Several metals' bulk conductances are within about 1% of those that a second code, our DFT code, gave by another method, and CoSi's and CuAl2's within 3%. A finer mesh moved most tested bulks' by at most about 1%. In seven films, of Cu, Ru, Mo, NiAl, MoP, CoSi and NbAs, a cutoff of 600 eV, 5 Å more vacuum, denser k-points or a finer mesh for the bands moved r²SCAN's conductance by at most 1.1%, its excess energy by 0.4% and its work function by 0.03 eV (0.7%). ", "lab_check": "The conductance hasn't been checked against measurements. The work functions missed our check, on 24 clean faces of ten elements, in films of 1.5 nm or more, against Derry, Kern and Worth's recommended values (as arXiv:1902.07811 quotes them). On average r²SCAN's were 0.28 eV (5.9%) off, PBEsol's 0.20 eV (4.2%) and RPBE's 0.41 eV (8.7%), mostly too low, where our mark was 5%. Their changes between faces were 38 to 43% off, against a mark of 35%, though about 89% had the right sign.", "doubts": ["Some of these results are doubtful; see the notes after them."], "results": {"r²SCAN": {"ballistic_conductance_along": {"[100]": {"in_quanta_of_2e2_over_h_per_nm_of_width": 4.38, "per_area_of_the_cross_section_per_fOhm_m2": 0.298, "the_bulk's_per_fOhm_m2": 0.0484, "over_the_bulk's": 6.16, "over_the_bare_film's": 0.9, "quanta_with_the_chemical_potential_shifted_by_eV": {"-0.2": 5.38, "-0.1": 4.92, "+0.1": 3.73, "+0.2": 3.56}, "conductivity_over_the_bulk's_if_all_states_had_one_lifetime": 6.02}, "[010]": {"in_quanta_of_2e2_over_h_per_nm_of_width": 4.26, "per_area_of_the_cross_section_per_fOhm_m2": 0.29, "the_bulk's_per_fOhm_m2": 0.0484, "over_the_bulk's": 5.99, "over_the_bare_film's": 1.08, "quanta_with_the_chemical_potential_shifted_by_eV": {"-0.2": 5.38, "-0.1": 4.92, "+0.1": 3.55, "+0.2": 3.37}, "conductivity_over_the_bulk's_if_all_states_had_one_lifetime": 5.27}}, "density_of_states_at_the_chemical_potential_per_eV_and_atom_of_the_conductor": 0.224, "the_bulk's_density_of_states": 0.0328, "mean_of_the_two_faces'_work_functions_eV": 5.45, "adsorption_energy_eV_per_atom": -4.69}, "PBEsol": {"lengths_scaled_by": 0.994, "ballistic_conductance_along": {"[100]": {"in_quanta_of_2e2_over_h_per_nm_of_width": 4.55, "per_area_of_the_cross_section_per_fOhm_m2": 0.311, "the_bulk's_per_fOhm_m2": 0.0482, "over_the_bulk's": 6.45, "over_the_bare_film's": 0.442, "quanta_with_the_chemical_potential_shifted_by_eV": {"-0.2": 6.26, "-0.1": 5.41, "+0.1": 3.81, "+0.2": 3.51}, "conductivity_over_the_bulk's_if_all_states_had_one_lifetime": 5.97}, "[010]": {"in_quanta_of_2e2_over_h_per_nm_of_width": 4.93, "per_area_of_the_cross_section_per_fOhm_m2": 0.337, "the_bulk's_per_fOhm_m2": 0.0482, "over_the_bulk's": 6.99, "over_the_bare_film's": 0.759, "quanta_with_the_chemical_potential_shifted_by_eV": {"-0.2": 6.14, "-0.1": 5.52, "+0.1": 3.97, "+0.2": 3.78}, "conductivity_over_the_bulk's_if_all_states_had_one_lifetime": 6.63}}, "density_of_states_at_the_chemical_potential_per_eV_and_atom_of_the_conductor": 0.245, "the_bulk's_density_of_states": 0.0335, "mean_of_the_two_faces'_work_functions_eV": 5.35, "adsorption_energy_eV_per_atom": -4.62}, "RPBE": {"lengths_scaled_by": 1.0073, "ballistic_conductance_along": {"[100]": {"in_quanta_of_2e2_over_h_per_nm_of_width": 4.35, "per_area_of_the_cross_section_per_fOhm_m2": 0.293, "the_bulk's_per_fOhm_m2": 0.0478, "over_the_bulk's": 6.14, "over_the_bare_film's": 0.611, "quanta_with_the_chemical_potential_shifted_by_eV": {"-0.2": 5.83, "-0.1": 4.98, "+0.1": 3.66, "+0.2": 3.48}, "conductivity_over_the_bulk's_if_all_states_had_one_lifetime": 5.91}, "[010]": {"in_quanta_of_2e2_over_h_per_nm_of_width": 4.48, "per_area_of_the_cross_section_per_fOhm_m2": 0.303, "the_bulk's_per_fOhm_m2": 0.0478, "over_the_bulk's": 6.34, "over_the_bare_film's": 0.748, "quanta_with_the_chemical_potential_shifted_by_eV": {"-0.2": 5.62, "-0.1": 5.08, "+0.1": 3.67, "+0.2": 3.44}, "conductivity_over_the_bulk's_if_all_states_had_one_lifetime": 5.89}}, "density_of_states_at_the_chemical_potential_per_eV_and_atom_of_the_conductor": 0.243, "the_bulk's_density_of_states": 0.036, "mean_of_the_two_faces'_work_functions_eV": 5.22, "adsorption_energy_eV_per_atom": -4.23}, "PBEsol+SOC": {"lengths_scaled_by": 0.994, "ballistic_conductance_along": {"[100]": {"in_quanta_of_2e2_over_h_per_nm_of_width": 4.31, "per_area_of_the_cross_section_per_fOhm_m2": 0.295, "the_bulk's_per_fOhm_m2": 0.0333, "over_the_bulk's": 8.86, "over_the_bare_film's": 0.453, "quanta_with_the_chemical_potential_shifted_by_eV": {"-0.2": 6.03, "-0.1": 5.32, "+0.1": 3.75, "+0.2": 3.4}, "conductivity_over_the_bulk's_if_all_states_had_one_lifetime": 10.4}, "[010]": {"in_quanta_of_2e2_over_h_per_nm_of_width": 4.75, "per_area_of_the_cross_section_per_fOhm_m2": 0.325, "the_bulk's_per_fOhm_m2": 0.0333, "over_the_bulk's": 9.76, "over_the_bare_film's": 0.747, "quanta_with_the_chemical_potential_shifted_by_eV": {"-0.2": 6.17, "-0.1": 5.55, "+0.1": 3.9, "+0.2": 3.81}, "conductivity_over_the_bulk's_if_all_states_had_one_lifetime": 12.4}}, "density_of_states_at_the_chemical_potential_per_eV_and_atom_of_the_conductor": 0.235, "the_bulk's_density_of_states": 0.0335}}, "agreement_on_the_conductance_per_area": {"[100]": {"range_across_methods_as_percent_of_their_mean": 6, "it_is": "above the bulk's in every method"}, "[010]": {"range_across_methods_as_percent_of_their_mean": 15, "it_is": "above the bulk's in every method"}}, "inside_the_film": {"about": "In r²SCAN. The shares of the conductance along [100] weigh each state by its projections on the atoms' spheres, which favour d orbitals.", "layers": 8, "spacings_of_the_top_layers_in_the_bulk_and_here_A": [[0.949, 1.153], [1.901, 1.837], [0.949, 0.976]], "the_cover": {"atoms_per_nm2": 9.0, "height_over_the_conductor's_highest_atom_A": 1.06, "bonds_within_1.25_times_its_shortest_A": {"Ta": [1.97, 1.97]}, "percent_of_the_conductance": 4.1}, "percent_of_the_conductance_by_layer_from_the_top": [["Ta", 30.1], ["P", 2.1], ["Ta", 18.8], ["P", 1.9], ["Ta", 12.8], ["P", 2.2], ["Ta", 17.7], ["P", 10.2]]}, "structure_in_r²SCAN": {"repeat_A": [[3.3248, 0.0, 0.0], [0.0, 3.3248, 0.0]], "currents'_directions": {"[100]": [1.0, 0.0, 0.0], "[010]": [0.0, -1.0, 0.0]}, "atoms_A": [["P", 1.676, 0.098, 7.369], ["Ta", 0.013, 1.76, 8.334], ["P", 0.013, 0.098, 10.246], ["Ta", 1.676, 1.76, 11.214], ["P", 0.013, 1.76, 13.113], ["Ta", 1.676, 0.098, 14.09], ["P", 1.676, 1.76, 15.927], ["Ta", 0.013, 0.098, 17.08], ["O", 1.676, 0.098, 18.143]]}, "notes_on_the_results": {"doubts": ["Of the bare film. It has moments in r²SCAN, unlike the bulk in these runs. r²SCAN tends to overestimate a metal's moments, so they may be too large or spurious.", "Of the bare film. The methods differ by over half on the largest moment, which is part of their spread."]}, "run_times": ["r²SCAN relaxation of a bulk crystal, in VASP, 2 runs (4 atoms): 54 to 181 s each on 16 vCPUs (AMD EPYC, Intel Xeon).", "r²SCAN bands of a bulk crystal, in VASP (4 atoms): 4,726 s on 32 vCPUs (Intel Xeon).", "PBEsol relaxation of a bulk crystal, in VASP, 2 runs (4 atoms): 17 to 97 s each on 16 vCPUs (AMD EPYC).", "PBEsol bands of a bulk crystal, in VASP (4 atoms): 1,688 s on 32 vCPUs (Intel Xeon).", "RPBE relaxation of a bulk crystal, in VASP, 2 runs (4 atoms): 16 to 93 s each on 16 vCPUs (AMD EPYC, Intel Xeon).", "RPBE bands of a bulk crystal, in VASP (4 atoms): 1,651 s on 32 vCPUs (Intel Xeon).", "PBEsol bands with spin–orbit coupling of a bulk crystal, in VASP (4 atoms): 15,539 s on 32 vCPUs (Intel Xeon).", "PBEsol relaxation of a film, in VASP, 9 runs (8 to 9 atoms): 82 to 1,249 s each on 16 vCPUs (AMD EPYC, Intel Xeon).", "r²SCAN relaxation of a film, in VASP, 3 runs (8 to 9 atoms): 704 to 864 s each on 16 vCPUs (AMD EPYC, Intel Xeon).", "r²SCAN single point of a film, in VASP, 6 runs (8 to 9 atoms): 570 to 2,929 s each on 16 vCPUs (AMD EPYC, Intel Xeon).", "r²SCAN bands of a film, in VASP, 2 runs (8 to 9 atoms): 2,415 to 3,509 s each on 16 vCPUs (AMD EPYC, Intel Xeon).", "r²SCAN single point of a bulk crystal, in VASP (4 atoms): 94 s on 16 vCPUs (AMD EPYC).", "PBEsol bands of a film, in VASP, 2 runs (8 to 9 atoms): 1,282 to 2,070 s each on 16 vCPUs (AMD EPYC, Intel Xeon).", "PBEsol single point of a film, in VASP, 2 runs (8 atoms): 493 to 812 s each on 16 vCPUs (AMD EPYC).", "PBEsol single point of a bulk crystal, in VASP (4 atoms): 56 s on 16 vCPUs (Intel Xeon).", "RPBE bands of a film, in VASP, 2 runs (8 to 9 atoms): 877 to 1,530 s each on 16 vCPUs (AMD EPYC).", "RPBE single point of a film, in VASP, 2 runs (8 atoms): 237 to 303 s each on 16 vCPUs (AMD EPYC, Intel Xeon).", "RPBE single point of a bulk crystal, in VASP (4 atoms): 102 s on 16 vCPUs (AMD EPYC).", "PBEsol bands with spin–orbit coupling of a film, in VASP, 2 runs (8 to 9 atoms): 1,782 to 6,191 s each on 16 vCPUs (AMD EPYC, Intel Xeon).", "PBEsol relaxation of a film, in VASP, which ended unfinished (9 atoms): 2,149 s on 16 vCPUs (AMD EPYC).", "r²SCAN relaxation of a molecule, in VASP, 2 runs (2 atoms): 24 to 63 s each on 16 vCPUs (AMD EPYC).", "r²SCAN single point of a molecule, in VASP (2 atoms): 34 s on 16 vCPUs (AMD EPYC).", "PBEsol relaxation of a molecule, in VASP, 2 runs (2 atoms): 14 to 30 s each on 16 vCPUs (AMD EPYC).", "PBEsol single point of a molecule, in VASP (2 atoms): 14 s on 16 vCPUs (AMD EPYC).", "RPBE relaxation of a molecule, in VASP, 2 runs (2 atoms): 17 to 28 s each on 16 vCPUs (AMD EPYC).", "RPBE single point of a molecule, in VASP (2 atoms): 13 s on 16 vCPUs (AMD EPYC)."]}